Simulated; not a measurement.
{"material": "amorphous Al₀.₈Er₀.₂O₁.₅ on Si", "family": "amorphous insulators on silicon, germanium and other cubic channels", "design": {"channel": "Si", "host": "Al", "guest": "Er", "share": 0.2, "nitrogen": 0}, "what": "one periodic stack of amorphous Al₀.₈Er₀.₂O₁.₅ and Si(001), with two interfaces", "formula": "Al40Er10O91Si88", "method": "A stack is periodic, with two abrupt interfaces on Si(001), and has no native oxide, interlayer, hydrogen or fixed charge. The insulator has just enough extra anions to take the electrons of the faces' cut bonds. The insulator was melted and quenched between the faces by the learned potential PET-MAD, with every mass set to 25 u, under restraints that keep the channel whole, its back bonds free of anions, the anions apart and the film unpolarised. Then r²SCAN relaxed it for up to about eight steps at one k-point, with the channel's inner planes held, and lined up the two sides by the potentials at their atoms. The insulator's edges are medians over 6 cells of the glass alone, which PET-MAD quenched and r²SCAN relaxed. They are from PBE0 with 1/ε∞ of exact exchange, in one snapshot of PET-MAD's zero-point and 300 K vibrations. The channel's edges are HSE06's at r²SCAN's lattice, with the valence edge raised as spin–orbit coupling raises r²SCAN's. The code is our DFT code, but for the channel's lattice and spin–orbit shift and the glass's ε∞, which are VASP's.", "check_against_measurements": {"summary": "This method failed its check, against internal photoemission from one group on 12 channels and photoemission from seven groups on silicon. Between channels, a change in the insulator's conduction edge over the channel's valence edge was 0.68 eV off (root mean square), where 0.5 was allowed and predicting no change gives 0.70. A change of insulator was 0.69 eV off for electrons, against 0.64, and 0.87 for holes, against 0.92. Without silica, both were about twice as far off as predicting no change. Against internal photoemission, the conduction edges of insulators other than silica lay 0.5 eV too low on silicon, on average, and 0.5 eV too high on germanium. Barriers for holes were 0.7 eV too high on average, and Al₂O₃'s and HfO₂'s on silicon 0.9 to 2.3 eV too high. Nine of the alloy channels weren't compared, SiGe among them. The channel's gap, which the barrier for electrons subtracts, is unchecked, as are the density, the permittivity and the bonds.", "properties": {}}, "known_limit": "Where our DFT code holds a lanthanide's 4f shell in the core, it uses pslibrary's PAW files with an added f projector. That projector was set by agreement with VASP, so a repeat in VASP isn't wholly independent.", "caveats": ["The potential feels no long-range field, and it sets where the ions near the interface end up, and so the interface's dipole. Melting eight pairs again in r²SCAN moved their mean barriers by up to 0.7 eV, and the standard errors leave that out.", "A stack has a gap if r²SCAN gives it over 0.3 eV at its one k-point. The others are averaged in, and the mean is unsound if they are the majority.", "The learned potential treated Er as Y. DFT has Er with its 4f shell in the core, so the edges leave out any 4f levels.", "By our own rule, a cell is partly crystallised if its cations' strongest Bragg peak is over half a perfect crystal's. Glassy ones have 0.15 to 0.4 of it, and some lie between.", "The hybrid's gaps of these glasses can miss those of real films by about 2 eV either way. Silica's is 9.9 eV against a measured 8.9 (Afanas'ev and Stesmans, 2000)."], "why_null": "On silicon, melts by this potential put the conduction edges of Al₂O₃, AlN and ZrO₂ 0.9 to 1.7 eV below those from internal photoemission, so such melts' barriers are left null where the cations are mostly Al or mostly Zr.", "against_photoemission": "This very pair wasn't compared. In the check's Al₂O₃ on Si, the insulator's conduction edge over the channel's valence edge is 1.37 eV below the median of 4 series of measurements (whose values span 0.6 eV), and the barrier for holes is 1.87 eV above the median of 6 series of measurements (whose values span 1.0 eV). This design may miss by another amount.", "this_stack": {"electron_barrier_ev": null, "hole_barrier_ev": null, "r2scan_gap_at_one_k_point_ev": 0.707}, "mean_of_all_stacks": {"electron_barrier_ev": null, "hole_barrier_ev": null, "percent_with_a_gap": 100.0}, "partly_crystallised": false, "strongest_bragg_peak_of_the_cations": 0.301, "mean_atom_of_the_channel_faces": {"bonds_to_insulator_anions": 1.938, "bonds_to_insulator_cations": 0.0, "bonds_along_the_face": 0.0, "share_with_under_four_bonds": 0.062}, "largest_force_left_ev_angstrom": 0.041, "quench_ps": 13.8, "structure_from_learned_potential": {"lattice_angstrom": [[10.88, 0.0, 0.0], [0.0, 10.88, 0.0], [0.0, 0.0, 30.812]], "sites_fractional": [["Si", 0.0194, 0.0236, 0.4347], ["Si", 0.2287, 0.2305, 0.4405], ["Si", 0.9791, 0.4726, 0.4347], ["Si", 0.266, 0.7841, 0.4467], ["Si", 0.4757, 0.9722, 0.4254], ["Si", 0.779, 0.2609, 0.449], ["Si", 0.5012, 0.5338, 0.4519], ["Si", 0.7373, 0.7129, 0.4465], ["Si", 0.1266, 0.3698, 0.3944], ["Si", 0.3715, 0.1312, 0.3942], ["Si", 0.1261, 0.8737, 0.3968], ["Si", 0.37, 0.6326, 0.402], ["Si", 0.6174, 0.3741, 0.4086], ["Si", 0.8735, 0.133, 0.3958], ["Si", 0.6412, 0.8661, 0.3998], ["Si", 0.8665, 0.6159, 0.395], ["Si", 0.9999, 0.2499, 0.3508], ["Si", 0.2483, 0.9976, 0.3517], ["Si", 0.9972, 0.7472, 0.354], ["Si", 0.2528, 0.5039, 0.3546], ["Si", 0.5056, 0.2567, 0.3554], ["Si", 0.7518, 0.0008, 0.3538], ["Si", 0.4992, 0.7499, 0.355], ["Si", 0.7378, 0.4906, 0.3546], ["Si", 0.125, 0.125, 0.309], ["Si", 0.375, 0.375, 0.309], ["Si", 0.125, 0.625, 0.309], ["Si", 0.375, 0.875, 0.309], ["Si", 0.625, 0.125, 0.309], ["Si", 0.875, 0.375, 0.309], ["Si", 0.625, 0.625, 0.309], ["Si", 0.875, 0.875, 0.309], ["Si", 0.0, 0.0, 0.2648], ["Si", 0.25, 0.25, 0.2648], ["Si", 0.0, 0.5, 0.2648], ["Si", 0.25, 0.75, 0.2648], ["Si", 0.5, 0.0, 0.2648], ["Si", 0.75, 0.25, 0.2648], ["Si", 0.5, 0.5, 0.2648], ["Si", 0.75, 0.75, 0.2648], ["Si", 0.125, 0.375, 0.2207], ["Si", 0.375, 0.125, 0.2207], ["Si", 0.125, 0.875, 0.2207], ["Si", 0.375, 0.625, 0.2207], ["Si", 0.625, 0.375, 0.2207], ["Si", 0.875, 0.125, 0.2207], ["Si", 0.625, 0.875, 0.2207], ["Si", 0.875, 0.625, 0.2207], ["Si", 0.0, 0.25, 0.1765], ["Si", 0.25, 0.0, 0.1765], ["Si", 0.0, 0.75, 0.1765], ["Si", 0.25, 0.5, 0.1765], ["Si", 0.5, 0.25, 0.1765], ["Si", 0.75, 0.0, 0.1765], ["Si", 0.5, 0.75, 0.1765], ["Si", 0.75, 0.5, 0.1765], ["Si", 0.125, 0.125, 0.1324], ["Si", 0.375, 0.375, 0.1324], ["Si", 0.125, 0.625, 0.1324], ["Si", 0.375, 0.875, 0.1324], ["Si", 0.625, 0.125, 0.1324], ["Si", 0.875, 0.375, 0.1324], ["Si", 0.625, 0.625, 0.1324], ["Si", 0.875, 0.875, 0.1324], ["Si", 0.0037, 0.9997, 0.0869], ["Si", 0.2492, 0.2497, 0.0868], ["Si", 0.9972, 0.5003, 0.0878], ["Si", 0.2591, 0.7415, 0.0883], ["Si", 0.5023, 0.9985, 0.0908], ["Si", 0.7521, 0.2523, 0.0873], ["Si", 0.5045, 0.4974, 0.0845], ["Si", 0.7539, 0.7451, 0.087], ["Si", 0.1203, 0.3766, 0.0434], ["Si", 0.382, 0.1209, 0.046], ["Si", 0.1365, 0.8691, 0.0462], ["Si", 0.3824, 0.6222, 0.0386], ["Si", 0.6315, 0.3717, 0.0382], ["Si", 0.8839, 0.1353, 0.0433], ["Si", 0.6281, 0.8771, 0.0473], ["Si", 0.8791, 0.6235, 0.0393], ["Si", 0.9854, 0.2742, 0.9931], ["Si", 0.2799, 0.9751, 0.0033], ["Si", 0.0371, 0.7291, 0.0003], ["Si", 0.2307, 0.51, 0.9983], ["Si", 0.5274, 0.2121, 0.9995], ["Si", 0.7423, 0.0172, 0.006], ["Si", 0.4934, 0.7786, 0.9986], ["Si", 0.7775, 0.4776, 0.9923], ["Al", 0.1708, 0.7946, 0.8348], ["O", 0.2018, 0.6957, 0.7893], ["O", 0.7352, 0.5261, 0.9411], ["O", 0.9292, 0.1792, 0.6627], ["Er", 0.2687, 0.2229, 0.7626], ["Al", 0.7733, 0.4951, 0.5977], ["O", 0.0774, 0.1842, 0.8077], ["O", 0.6248, 0.4831, 0.7147], ["Al", 0.7125, 0.8473, 0.6936], ["O", 0.9979, 0.7937, 0.9548], ["Al", 0.4484, 0.7507, 0.8504], ["O", 0.8111, 0.1215, 0.7302], ["Al", 0.668, 0.6659, 0.9193], ["O", 0.1227, 0.4409, 0.6261], ["O", 0.9466, 0.5777, 0.7235], ["O", 0.9141, 0.3104, 0.8674], ["O", 0.7792, 0.5065, 0.8454], ["O", 0.1591, 0.9439, 0.8091], ["O", 0.9731, 0.1852, 0.5498], ["O", 0.881, 0.3724, 0.4556], ["Al", 0.8912, 0.8775, 0.5145], ["Er", 0.2555, 0.2506, 0.9247], ["Al", 0.9651, 0.1989, 0.7193], ["Al", 0.3324, 0.4349, 0.8488], ["O", 0.5753, 0.7771, 0.7176], ["O", 0.7185, 0.6402, 0.5834], ["O", 0.8801, 0.3761, 0.9729], ["O", 0.3818, 0.8849, 0.4518], ["O", 0.621, 0.4314, 0.5998], ["O", 0.4539, 0.7424, 0.7903], ["O", 0.3337, 0.4235, 0.7893], ["O", 0.8561, 0.0646, 0.8889], ["O", 0.1903, 0.3618, 0.8643], ["O", 0.9991, 0.8073, 0.7383], ["O", 0.7633, 0.8832, 0.7454], ["Al", 0.6183, 0.2725, 0.6157], ["O", 0.3859, 0.8781, 0.9847], ["O", 0.5783, 0.988, 0.7702], ["Al", 0.277, 0.5107, 0.6941], ["O", 0.5561, 0.5021, 0.7986], ["Er", 0.2289, 0.9809, 0.6291], ["O", 0.2206, 0.882, 0.7019], ["O", 0.3814, 0.0881, 0.814], ["O", 0.1014, 0.2937, 0.7284], ["O", 0.6884, 0.2621, 0.67], ["O", 0.1841, 0.2026, 0.6054], ["Al", 0.953, 0.7201, 0.9055], ["O", 0.3154, 0.8482, 0.859], ["O", 0.047, 0.0578, 0.7359], ["O", 0.3392, 0.4004, 0.5741], ["O", 0.2226, 0.7777, 0.5998], ["Al", 0.4214, 0.2368, 0.6822], ["O", 0.0324, 0.9371, 0.6501], ["O", 0.189, 0.0862, 0.8839], ["O", 0.2733, 0.6178, 0.6523], ["O", 0.2168, 0.7685, 0.4953], ["O", 0.5608, 0.0998, 0.8831], ["Al", 0.9327, 0.5506, 0.8328], ["O", 0.4067, 0.5642, 0.7284], ["O", 0.8164, 0.7526, 0.4893], ["O", 0.4254, 0.3322, 0.8766], ["O", 0.464, 0.2827, 0.7354], ["Al", 0.5458, 0.6212, 0.7009], ["O", 0.5668, 0.8853, 0.8437], ["O", 0.0568, 0.8071, 0.8747], ["O", 0.8209, 0.9699, 0.5536], ["Er", 0.7004, 0.9486, 0.9047], ["O", 0.1253, 0.1211, 0.4537], ["Al", 0.1483, 0.6065, 0.6143], ["Al", 0.0345, 0.0342, 0.7932], ["Al", 0.5428, 0.0496, 0.8265], ["O", 0.9963, 0.6607, 0.6262], ["Al", 0.7519, 0.392, 0.6968], ["O", 0.1331, 0.6204, 0.9853], ["O", 0.4052, 0.8764, 0.6457], ["O", 0.517, 0.6444, 0.6467], ["Al", 0.0198, 0.4319, 0.7411], ["Er", 0.8867, 0.8529, 0.6141], ["O", 0.6215, 0.6258, 0.4611], ["Al", 0.7928, 0.1945, 0.8639], ["Er", 0.4017, 0.923, 0.7145], ["O", 0.7432, 0.202, 0.5897], ["O", 0.3503, 0.5998, 0.8469], ["O", 0.634, 0.11, 0.9856], ["O", 0.2723, 0.269, 0.4877], ["Er", 0.9824, 0.296, 0.6092], ["O", 0.0019, 0.7986, 0.5479], ["O", 0.9611, 0.9709, 0.4783], ["Er", 0.163, 0.1568, 0.5337], ["Al", 0.5997, 0.8222, 0.7805], ["Al", 0.0551, 0.3175, 0.838], ["O", 0.7924, 0.7583, 0.9021], ["O", 0.3202, 0.366, 0.6717], ["Al", 0.3329, 0.5324, 0.5438], ["Al", 0.8703, 0.8037, 0.78], ["Al", 0.8209, 0.4294, 0.8967], ["O", 0.7054, 0.1309, 0.8185], ["O", 0.8251, 0.4765, 0.6529], ["Al", 0.3457, 0.6077, 0.7874], ["O", 0.8793, 0.3479, 0.7284], ["O", 0.4268, 0.645, 0.5732], ["Al", 0.1709, 0.8193, 0.5469], ["Al", 0.2579, 0.3461, 0.6172], ["O", 0.3334, 0.1102, 0.7013], ["O", 0.9551, 0.5595, 0.8907], ["Al", 0.5665, 0.5909, 0.5956], ["O", 0.7014, 0.3042, 0.8957], ["O", 0.1578, 0.5342, 0.7309], ["O", 0.9637, 0.683, 0.8032], ["O", 0.0479, 0.2143, 0.9504], ["Al", 0.9032, 0.6141, 0.6706], ["O", 0.5765, 0.6541, 0.8722], ["O", 0.2673, 0.4262, 0.9581], ["O", 0.7209, 0.7203, 0.7975], ["O", 0.1737, 0.587, 0.5557], ["O", 0.201, 0.9766, 0.5558], ["Al", 0.8174, 0.1354, 0.5445], ["Al", 0.2738, 0.0069, 0.8456], ["O", 0.419, 0.5183, 0.4947], ["Al", 0.7784, 0.1234, 0.673], ["O", 0.4782, 0.2114, 0.6308], ["Al", 0.5453, 0.2537, 0.9009], ["Al", 0.3726, 0.7266, 0.6239], ["O", 0.7383, 0.9718, 0.6583], ["Al", 0.0701, 0.6654, 0.7545], ["O", 0.8065, 0.9553, 0.9648], ["O", 0.8946, 0.4439, 0.5674], ["O", 0.7998, 0.7367, 0.6683], ["Er", 0.9802, 0.5938, 0.5332], ["Al", 0.6564, 0.5921, 0.8259], ["Er", 0.0375, 0.0103, 0.9243], ["Al", 0.7536, 0.0355, 0.7731], ["O", 0.4682, 0.2448, 0.9523], ["O", 0.0451, 0.5487, 0.4722], ["O", 0.8913, 0.9614, 0.8023], ["O", 0.5745, 0.7487, 0.9547], ["O", 0.757, 0.1877, 0.4937], ["O", 0.0162, 0.4424, 0.8013], ["Al", 0.495, 0.4279, 0.7554], ["O", 0.2099, 0.0425, 0.9646], ["Al", 0.0677, 0.92, 0.7059]]}, "structure_after_r2scan": {"lattice_angstrom": [[10.88, 0.0, 0.0], [0.0, 10.88, 0.0], [0.0, 0.0, 30.812]], "sites_fractional": [["Si", 0.0166, 0.0249, 0.435], ["Si", 0.2278, 0.2286, 0.4412], ["Si", 0.9789, 0.4699, 0.4354], ["Si", 0.2635, 0.7858, 0.446], ["Si", 0.4723, 0.9672, 0.4241], ["Si", 0.7761, 0.2625, 0.4486], ["Si", 0.5007, 0.5362, 0.4514], ["Si", 0.7372, 0.7119, 0.4465], ["Si", 0.1274, 0.3689, 0.3952], ["Si", 0.3709, 0.1305, 0.3945], ["Si", 0.1232, 0.8754, 0.397], ["Si", 0.3686, 0.6335, 0.4021], ["Si", 0.6152, 0.375, 0.4094], ["Si", 0.8717, 0.1342, 0.3961], ["Si", 0.643, 0.8663, 0.4003], ["Si", 0.8678, 0.6152, 0.3958], ["Si", 0.0002, 0.25, 0.351], ["Si", 0.2473, 0.9968, 0.3516], ["Si", 0.9965, 0.7468, 0.354], ["Si", 0.2523, 0.5031, 0.3546], ["Si", 0.5052, 0.2564, 0.3553], ["Si", 0.7521, 0.001, 0.3536], ["Si", 0.4981, 0.7502, 0.355], ["Si", 0.7379, 0.4908, 0.355], ["Si", 0.125, 0.125, 0.309], ["Si", 0.375, 0.375, 0.309], ["Si", 0.125, 0.625, 0.309], ["Si", 0.375, 0.875, 0.309], ["Si", 0.625, 0.125, 0.309], ["Si", 0.875, 0.375, 0.309], ["Si", 0.625, 0.625, 0.309], ["Si", 0.875, 0.875, 0.309], ["Si", 0.0, 0.0, 0.2648], ["Si", 0.25, 0.25, 0.2648], ["Si", 0.0, 0.5, 0.2648], ["Si", 0.25, 0.75, 0.2648], ["Si", 0.5, 0.0, 0.2648], ["Si", 0.75, 0.25, 0.2648], ["Si", 0.5, 0.5, 0.2648], ["Si", 0.75, 0.75, 0.2648], ["Si", 0.125, 0.375, 0.2207], ["Si", 0.375, 0.125, 0.2207], ["Si", 0.125, 0.875, 0.2207], ["Si", 0.375, 0.625, 0.2207], ["Si", 0.625, 0.375, 0.2207], ["Si", 0.875, 0.125, 0.2207], ["Si", 0.625, 0.875, 0.2207], ["Si", 0.875, 0.625, 0.2207], ["Si", 0.0, 0.25, 0.1765], ["Si", 0.25, 0.0, 0.1765], ["Si", 0.0, 0.75, 0.1765], ["Si", 0.25, 0.5, 0.1765], ["Si", 0.5, 0.25, 0.1765], ["Si", 0.75, 0.0, 0.1765], ["Si", 0.5, 0.75, 0.1765], ["Si", 0.75, 0.5, 0.1765], ["Si", 0.125, 0.125, 0.1324], ["Si", 0.375, 0.375, 0.1324], ["Si", 0.125, 0.625, 0.1324], ["Si", 0.375, 0.875, 0.1324], ["Si", 0.625, 0.125, 0.1324], ["Si", 0.875, 0.375, 0.1324], ["Si", 0.625, 0.625, 0.1324], ["Si", 0.875, 0.875, 0.1324], ["Si", 0.0022, 0.0006, 0.087], ["Si", 0.2476, 0.2508, 0.0874], ["Si", 0.9962, 0.5008, 0.0878], ["Si", 0.2573, 0.7426, 0.0888], ["Si", 0.4998, 0.0006, 0.0908], ["Si", 0.7524, 0.2518, 0.0864], ["Si", 0.5031, 0.499, 0.0853], ["Si", 0.7525, 0.7465, 0.0872], ["Si", 0.1191, 0.3762, 0.0437], ["Si", 0.3769, 0.1226, 0.0459], ["Si", 0.1346, 0.8708, 0.047], ["Si", 0.3791, 0.6223, 0.0399], ["Si", 0.6287, 0.3754, 0.0384], ["Si", 0.882, 0.1307, 0.0414], ["Si", 0.6247, 0.8772, 0.048], ["Si", 0.8778, 0.6259, 0.0394], ["Si", 0.9864, 0.2733, 0.9937], ["Si", 0.2789, 0.9729, 0.0034], ["Si", 0.036, 0.7318, 0.0011], ["Si", 0.2274, 0.5122, 0.9993], ["Si", 0.5209, 0.2182, 0.0005], ["Si", 0.7316, 0.0172, 0.0051], ["Si", 0.4907, 0.7761, 0.0006], ["Si", 0.7787, 0.4785, 0.9927], ["Al", 0.1688, 0.8055, 0.8353], ["O", 0.1994, 0.7054, 0.7901], ["O", 0.7392, 0.5298, 0.9411], ["O", 0.9302, 0.1934, 0.6621], ["Er", 0.2728, 0.2354, 0.763], ["Al", 0.7734, 0.5094, 0.5982], ["O", 0.0775, 0.1937, 0.8078], ["O", 0.6258, 0.498, 0.7148], ["Al", 0.7104, 0.86, 0.6933], ["O", 0.9945, 0.7999, 0.9562], ["Al", 0.447, 0.7576, 0.8507], ["O", 0.8109, 0.1335, 0.7296], ["Al", 0.6676, 0.6714, 0.9203], ["O", 0.1165, 0.4481, 0.6251], ["O", 0.9459, 0.5874, 0.7244], ["O", 0.9139, 0.3198, 0.8675], ["O", 0.7793, 0.5173, 0.8452], ["O", 0.1584, 0.9539, 0.8094], ["O", 0.9687, 0.1924, 0.5493], ["O", 0.8791, 0.372, 0.4567], ["Al", 0.8856, 0.8806, 0.515], ["Er", 0.2564, 0.2608, 0.9242], ["Al", 0.9662, 0.2104, 0.7188], ["Al", 0.3316, 0.4422, 0.8494], ["O", 0.571, 0.7914, 0.7169], ["O", 0.7167, 0.6544, 0.5846], ["O", 0.8809, 0.3758, 0.9746], ["O", 0.3809, 0.8847, 0.4529], ["O", 0.6215, 0.4439, 0.6001], ["O", 0.4533, 0.7466, 0.7909], ["O", 0.3312, 0.4331, 0.7899], ["O", 0.8625, 0.0739, 0.8892], ["O", 0.1896, 0.3698, 0.8655], ["O", 0.9994, 0.8169, 0.7377], ["O", 0.764, 0.8944, 0.7445], ["Al", 0.6187, 0.284, 0.6158], ["O", 0.3849, 0.876, 0.9854], ["O", 0.578, 0.9996, 0.7694], ["Al", 0.2758, 0.5211, 0.6938], ["O", 0.5576, 0.5078, 0.7996], ["Er", 0.2195, 0.9826, 0.6264], ["O", 0.2191, 0.8962, 0.7], ["O", 0.3812, 0.1001, 0.8132], ["O", 0.1037, 0.3033, 0.7295], ["O", 0.6898, 0.2752, 0.6699], ["O", 0.1787, 0.2111, 0.6038], ["Al", 0.953, 0.7293, 0.9061], ["O", 0.3154, 0.8575, 0.8587], ["O", 0.0447, 0.0671, 0.7353], ["O", 0.3353, 0.4125, 0.5746], ["O", 0.2184, 0.7873, 0.5992], ["Al", 0.4192, 0.25, 0.6821], ["O", 0.0274, 0.9443, 0.6489], ["O", 0.1928, 0.0962, 0.8836], ["O", 0.2693, 0.6269, 0.6517], ["O", 0.2114, 0.7711, 0.4946], ["O", 0.5623, 0.105, 0.8827], ["Al", 0.9331, 0.5616, 0.833], ["O", 0.4058, 0.5743, 0.7283], ["O", 0.816, 0.7517, 0.4899], ["O", 0.4232, 0.3375, 0.8771], ["O", 0.4623, 0.298, 0.7349], ["Al", 0.5441, 0.6345, 0.7006], ["O", 0.5655, 0.8941, 0.8417], ["O", 0.0571, 0.8205, 0.8761], ["O", 0.8177, 0.9751, 0.5544], ["Er", 0.71, 0.954, 0.8986], ["O", 0.122, 0.1216, 0.4548], ["Al", 0.1427, 0.6132, 0.6142], ["Al", 0.0345, 0.0444, 0.7927], ["Al", 0.5427, 0.0596, 0.8257], ["O", 0.9947, 0.6729, 0.628], ["Al", 0.7526, 0.4045, 0.6971], ["O", 0.131, 0.6232, 0.9855], ["O", 0.3992, 0.8886, 0.6433], ["O", 0.5124, 0.6563, 0.6464], ["Al", 0.0206, 0.4413, 0.7416], ["Er", 0.8826, 0.8582, 0.6138], ["O", 0.6221, 0.6255, 0.4622], ["Al", 0.7949, 0.2024, 0.8644], ["Er", 0.3996, 0.9382, 0.7102], ["O", 0.7436, 0.2121, 0.5899], ["O", 0.3488, 0.6069, 0.8476], ["O", 0.6285, 0.1185, 0.9884], ["O", 0.2692, 0.2679, 0.4888], ["Er", 0.9789, 0.3042, 0.6071], ["O", 0.9959, 0.8025, 0.5488], ["O", 0.9575, 0.9711, 0.4785], ["Er", 0.1564, 0.1614, 0.5335], ["Al", 0.5941, 0.8336, 0.781], ["Al", 0.0553, 0.3267, 0.8382], ["O", 0.7915, 0.7632, 0.9014], ["O", 0.3152, 0.3761, 0.671], ["Al", 0.33, 0.542, 0.543], ["Al", 0.8688, 0.8138, 0.7792], ["Al", 0.8189, 0.4374, 0.8958], ["O", 0.7084, 0.1365, 0.8189], ["O", 0.8235, 0.4901, 0.6535], ["Al", 0.342, 0.616, 0.7881], ["O", 0.8801, 0.3587, 0.7285], ["O", 0.4239, 0.655, 0.5727], ["Al", 0.1645, 0.8233, 0.5459], ["Al", 0.252, 0.3548, 0.6164], ["O", 0.3353, 0.1238, 0.7035], ["O", 0.9575, 0.5695, 0.8904], ["Al", 0.5646, 0.6025, 0.5953], ["O", 0.7004, 0.3106, 0.8954], ["O", 0.1579, 0.5455, 0.731], ["O", 0.9619, 0.6946, 0.8033], ["O", 0.0531, 0.2171, 0.9508], ["Al", 0.9015, 0.6261, 0.6719], ["O", 0.5767, 0.6644, 0.8724], ["O", 0.2651, 0.4305, 0.9584], ["O", 0.7182, 0.7313, 0.7965], ["O", 0.1691, 0.5974, 0.5556], ["O", 0.1912, 0.9819, 0.5548], ["Al", 0.8135, 0.1408, 0.5444], ["Al", 0.2755, 0.0167, 0.8449], ["O", 0.4175, 0.5242, 0.4946], ["Al", 0.7798, 0.1359, 0.6721], ["O", 0.4791, 0.2228, 0.6315], ["Al", 0.544, 0.2579, 0.9012], ["Al", 0.3683, 0.7362, 0.6229], ["O", 0.7377, 0.9838, 0.6579], ["Al", 0.0687, 0.6754, 0.7548], ["O", 0.7792, 0.9521, 0.9619], ["O", 0.8947, 0.4573, 0.5679], ["O", 0.7975, 0.7482, 0.6686], ["Er", 0.9787, 0.6014, 0.5316], ["Al", 0.6561, 0.6029, 0.8257], ["Er", 0.0477, 0.0179, 0.9224], ["Al", 0.7537, 0.0452, 0.7721], ["O", 0.4638, 0.2488, 0.9524], ["O", 0.0456, 0.5421, 0.474], ["O", 0.8914, 0.9705, 0.8019], ["O", 0.5694, 0.7354, 0.9579], ["O", 0.7521, 0.189, 0.4935], ["O", 0.0167, 0.4527, 0.8018], ["Al", 0.497, 0.4413, 0.755], ["O", 0.2085, 0.0363, 0.9638], ["Al", 0.0652, 0.9301, 0.7049]]}, "definitions": "The barrier for holes is the channel's valence edge less the insulator's, and that for electrons is the insulator's conduction edge less the channel's. By our own rule, the glass's valence edge passes over one filled level for every 20 anions, which in oxides usually puts it 0.2 to 0.7 eV under the highest, and with nitrogen can put it further. Its conduction edge passes over up to as many empty levels that are spread over fewer than ten atoms.", "run_times": ["r²SCAN and HSE06 on the channel's crystal in our DFT code (8 atoms): 26 s on 16 vCPUs (Intel Xeon).", "melt, quench and vibrations of the glass with PET-MAD, 6 runs (115 atoms): 2,138 to 3,420 s each on 4 vCPUs (AMD EPYC).", "r²SCAN relaxation of the glass in our DFT code, 6 runs (115 atoms): 118 to 234 s each on 16 vCPUs (AMD EPYC, Intel Xeon).", "levels of the glass in our DFT code, once with HSE06 and twice with dielectric-dependent PBE0, 6 runs (115 atoms): 159 to 412 s each on 16 vCPUs (AMD EPYC, Intel Xeon).", "melt and quench of the insulator on the channel with PET-MAD, 10 runs (229 atoms): 986 to 1,434 s each on 16 vCPUs (AMD EPYC).", "r²SCAN relaxation of the stack in our DFT code, 10 runs (229 atoms): 98 to 187 s each on 16 vCPUs (AMD EPYC, Intel Xeon)."]}